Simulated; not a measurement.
{"formula": "La2GaAl7", "space_group": "P-4m2", "property": "Bader charges", "method": {"name": "r²SCAN, with Bader's analysis of the density", "program": "our DFT code", "known_error": "In our tests on over 100 crystals, our DFT code's and VASP's mean charges of an element differed by 0.01 e in the median, and by about 0.3 e at most, in perchlorates, where our DFT code's match a calculation with all the electrons."}, "notes": ["Sites are numbered by element in the order of the structure's list, and are given only where an element's atoms differ by 0.05 e or more.", "A Bader charge is not an oxidation state: in a salt it's usually smaller, and in an alloy it also counts how the atoms share the space.", "Our own script averages the atoms' charges, and gives any maximum of the density on a bond between two like atoms of a non-metal or metalloid to those atoms.", "Electrons between the atoms, as in an electride, count as an atom's unless the density has a maximum there."], "values": {"mean_charges_e": {"La": 1.36, "Ga": -1.22, "Al": -0.21}, "charges_of_unlike_sites_e": {"Al1": -0.1, "Al2": -0.06, "Al3": -0.05, "Al4": -0.61, "Al5": -0.03}, "mean_basin_volumes_Å3": {"La": 24.0, "Ga": 24.8, "Al": 19.8}}, "structure": {"cell": {"a": 4.404, "c": 10.918}, "sites": [["La", "2g", 0, 0.5, 0.2486], ["Ga", "1a", 0, 0, 0], ["Al", "1b", 0.5, 0.5, 0], ["Al", "1c", 0.5, 0.5, 0.5], ["Al", "1d", 0, 0, 0.5], ["Al", "2g", 0, 0.5, 0.6346], ["Al", "2g", 0, 0.5, 0.8694]], "relaxed_in": "r²SCAN", "starting_structure": "a calculated one from the Alexandria database"}, "ground_state": {"method": "r²SCAN", "program": "our DFT code", "energy_above_hull_meV_per_atom": 33, "magnetic_order": "none"}, "notes_on_the_results": {"notes": ["The remaining notes are on the crystal's structure and ground state.", "Another structure of this formula, one built by analogy with a form of La₂CuAl₇, in space group P4mm, lies 30 meV per atom below the crystal."]}, "run_times": {"this_property": ["Our DFT code, r²SCAN single point with Bader charges (10 atoms, 384 k-points): 54 s on 4 vCPUs (Intel Xeon)."]}}